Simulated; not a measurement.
{"formula": "K2UMoO6", "space_group": "I4/mmm", "property": "relaxed structure and formation energy", "method": {"name": "r²SCAN+U (U = 1 eV on uranium and 2.7 eV on Mo)", "program": "dft", "known_error": "On oxides and halides of Ce and uranium in our tests, it missed measured formation enthalpies by 0.04 eV per atom on average."}, "notes": ["A learned potential took the relaxation's first steps, and DFT finished it. No distortion of lower symmetry was looked for, except any that an order of spins or orbitals brings, so the crystal may be unstable against one.", "The values with spin–orbit coupling rest on a further run, with no atom moved and the spins started along c. All the others leave it out.", "The hull is built from a list of measured and predicted phases of these elements, in the same method. Most of those were relaxed by a learned potential and then loosely by DFT, which in a few left the potential's cell as it was.", "The energies of the metals with a U, and of O₂, F₂ and Cl₂, each have a shift that is fitted to measured formation enthalpies.", "A label such as O1 counts that element's sites, in the structure's order.", "The formation energy is relative to bcc K, uranium's fitted energy, Mo's fitted energy and O₂'s fitted energy.", "Our list of phases has no other structure of this formula, so none was compared.", "Uranium has no stable isotope, so this crystal is radioactive.", "Its gap is called direct or indirect in the zone of the magnetic cell, which is twice as large as the crystal's primitive cell and folds its bands.", "The formation energy isn't corrected for spin–orbit coupling.", "The gap in r²SCAN+U may be too narrow, but a U on Mo or W can also open a gap in a crystal that is really a metal.", "r²SCAN+U can choose the wrong magnetic order, or give one to a crystal that really has none.", "With a U, an order of the d orbitals can distort a crystal far more than it really does."], "caution": "Some of these results are doubtful; see the notes after them.", "values": {"formation_energy_eV_per_atom": -2.589, "energy_above_hull_meV_per_atom": 77, "band_gap_eV": 1.04, "gap_is_direct": false, "least_direct_gap_eV": 1.06, "density_g_per_cm3": 6.01, "volume_Å3_per_atom": 14.05, "magnetic_order": "antiferromagnetic", "kind_of_order_is_decided_in_this_method": true, "net_moment_μB_per_formula_unit": 0.0, "band_gap_with_spin_orbit_eV": 0.94, "dimensions_of_bonding": 3, "is_polar": false, "nearest_neighbours_Å": {"Mo–O": 2.0, "U–O": 2.03, "K–O": 2.92}, "neighbours": {"K": "12 O at 2.92 Å [KO₁₂ cuboctahedron]", "U": "6 O (2 at 2.03 and 4 at 2.12 Å) [UO₆ octahedron]", "Mo": "6 O (4 at 2.00 and 2 at 2.10 Å) [MoO₆ octahedron]", "O1": "1 U at 2.03 Å, 1 Mo at 2.10 Å and 4 K at 2.92 Å", "O2": "1 Mo at 2.00 Å, 1 U at 2.12 Å and 4 K at 2.92 Å"}, "shortest_distances_of_other_pairs_Å": {"K–U": 3.57, "K–Mo": 3.57}, "lowest_mixture_of_other_formulas": [{"formula": "KUO3", "space_group": "Pm-3m", "share_of_atoms": 0.5, "formation_energy_eV_per_atom": -3.177, "structure_is_from": "the Materials Project"}, {"formula": "K2MoO4", "space_group": "C2/m", "share_of_atoms": 0.35, "formation_energy_eV_per_atom": -2.199, "structure_is_from": "the Materials Project"}, {"formula": "MoO2", "space_group": "P4_2/mnm", "share_of_atoms": 0.15, "formation_energy_eV_per_atom": -2.052, "structure_is_from": "the Materials Project"}], "energy_above_that_mixture_meV_per_atom": 77}, "structure": {"cell": {"a": 5.83, "c": 8.268}, "sites": [["K", "4d", 0, 0.5, 0.25], ["U", "2a", 0, 0, 0], ["Mo", "2b", 0, 0, 0.5], ["O", "4e", 0, 0, 0.246], ["O", "8h", 0.2572, 0.2572, 0]], "relaxed_in": "r²SCAN+U (U = 1 eV on uranium and 2.7 eV on Mo)", "before_relaxation": {"source": "a calculated one from the Alexandria database", "space_group": "Fm-3m", "cell": {"a": 8.358}, "sites": [["K", "8c", 0.25, 0.25, 0.25], ["U", "4a", 0, 0, 0], ["Mo", "4b", 0.5, 0.5, 0.5], ["O", "24e", 0.2515, 0, 0]]}}, "notes_on_the_results": {"notes": ["The crystal's structure is within 0.1 Å of space group Fm-3m.", "The crystal's relaxation began in space group Fm-3m with 10 atoms in the primitive cell, and didn't keep that symmetry.", "Through its 6 O, U shares corners with 6 Mo. Through its 6 O, Mo shares corners with 6 U. That count leaves out K.", "Occupations of the f and d shells' natural orbitals, out of 1 for each spin, with U = 2.7 eV on Mo and 1 eV on uranium: U, majority 0.31, 0.25, 0.23 × 2, 0.14 × 2, 0.00 and minority 0.27, 0.25 × 2, 0.17 × 2, 0.12, 0.00; Mo, majority 0.94 × 2, 0.38, 0.33, 0.28 and minority 0.34, 0.31, 0.22, 0.17 × 2.", "The electrons with a U may settle in several states, and this is the lowest that a search found in this cell. The orbitals with a U have less symmetry than the starting structure, and the atoms were free to follow."]}, "run_times": {"relaxation_and_ground_state": ["The learned potential PET-OMat, first guess at the structure, which DFT may not use (10 atoms): 10 s on 4 vCPUs (Intel Xeon).", "r²SCAN+U single point, 15 runs: from 12 s to 46 s (both of those: 10 atoms, 4×4×4 k-mesh, spin-polarised) on 4 vCPUs (Intel Xeon), summing to 6.9 min.", "r²SCAN+U single point, 4 runs (spin-polarised): from 21 s (20 atoms, 64 k-points, light settings) to 49 s (10 atoms, 384 k-points) on 16 vCPUs (Intel Xeon), summing to 2.3 min.", "r²SCAN+U search for the lowest filling of the orbitals, 3 runs (spin-polarised, light settings): from 17 s (20 atoms, 8 k-points) to 1.9 min (10 atoms, 16 k-points) on 4 vCPUs (Intel Xeon), summing to 3.7 min.", "r²SCAN+U relaxation (10 atoms, 5×5×5 k-mesh, spin-polarised, 6 steps): 81 s on 4 vCPUs (Intel Xeon).", "r²SCAN+U relaxation, 7 runs: from 26 s (10 atoms, 5×5×5 k-mesh, spin-polarised, 4 steps) to 3.4 min (10 atoms, 5×5×5 k-mesh, spin-polarised, 18 steps) on 16 vCPUs (Intel Xeon), summing to 11 min.", "r²SCAN+U relaxation, with its SCF unconverged (10 atoms, 5×5×5 k-mesh, 8 steps): 2.2 min on 16 vCPUs (Intel Xeon).", "r²SCAN+U single point with band energies, 4 runs (20 atoms, spin-polarised): from 28 s (24 k-points, bands at 12 k-points) to 69 s (150 k-points, bands at 60 k-points) on 16 vCPUs, summing to 2.9 min.", "r²SCAN+U+SOC single point with band energies (20 atoms, 24 k-points, bands at 12 k-points): 99 s on 16 vCPUs (Intel Xeon).", "Together these used 6.1 vCPU-hours."]}}